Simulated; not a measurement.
{"formula": "FeAsO4", "space_group": "P3_121", "property": "relaxed structure and formation energy", "method": {"name": "r²SCAN+U (U = 2.5 eV on Fe)", "program": "dft", "known_error": "On oxides and halides with a U in our tests, it missed measured formation enthalpies by 0.03 eV per atom and volumes by 1% on average. Its competing phases and elements may have used any of our builds. Put on one zero, their energies agreed within 0.13 meV per atom in nine of ten, but about one magnetic run in fifty ended in another state."}, "notes": ["A learned potential took the relaxation's first steps, and DFT finished it. No distortion of lower symmetry was looked for, except any that an order of spins or orbitals brings, so the crystal may be unstable against one.", "The hull is built from a list of measured and predicted phases of these elements, in the same method. Most of those were relaxed by a learned potential and then loosely by DFT, which in a few left the potential's cell as it was.", "The energies of the metals with a U, and of O₂, F₂ and Cl₂, each have a shift that is fitted to measured formation enthalpies.", "A label such as O1 counts that element's sites, in the structure's order.", "The formation energy is relative to Fe's fitted energy, black As (not its usual form) and O₂'s fitted energy.", "Its gap is called direct or indirect in the zone of the magnetic cell, which is twice as large as the crystal's primitive cell and folds its bands.", "In our tests on oxides, the gap in r²SCAN with a U missed measured ones by 0.5 eV on average, and was about as often too wide as too narrow.", "r²SCAN+U can choose the wrong magnetic order, or give one to a crystal that really has none."], "caution": "Some of these results are doubtful; see the notes after them.", "values": {"formation_energy_eV_per_atom": -1.516, "energy_above_hull_meV_per_atom": 27, "band_gap_eV": 3.26, "gap_is_direct": true, "least_direct_gap_eV": 3.26, "density_g_per_cm3": 3.66, "volume_Å3_per_atom": 14.73, "magnetic_order": "antiferromagnetic", "kind_of_order_is_decided_in_this_method": true, "net_moment_μB_per_formula_unit": 0.0, "dimensions_of_bonding": 3, "is_polar": false, "nearest_neighbours_Å": {"As–O": 1.68, "Fe–O": 1.87}, "neighbours": {"Fe": "4 O (2 at 1.87 and 2 at 1.88 Å) [FeO₄ tetrahedron, angles 105 to 112°]", "As": "4 O (2 at 1.68 and 2 at 1.69 Å) [AsO₄ tetrahedron]", "O1": "1 As at 1.69 Å and 1 Fe at 1.87 Å (As–O–Fe 133°)", "O2": "1 As at 1.68 Å and 1 Fe at 1.88 Å (As–O–Fe 131°)"}, "lowest_mixture_of_other_formulas": [{"formula": "Fe4O3(AsO4)2", "space_group": "P-1", "share_of_atoms": 0.708, "formation_energy_eV_per_atom": -1.589, "structure_is_from": "the Materials Project"}, {"formula": "As2O5", "space_group": "P2_12_12_1", "share_of_atoms": 0.292, "formation_energy_eV_per_atom": -1.315, "structure_is_from": "the Materials Project"}], "energy_above_that_mixture_meV_per_atom": -7}, "measured": ["Measured on FeAsO4 (monoclinic, P21/c): density 4.32 g/cm³ (single crystal, specific gravity).", "Measured on FeAsO4 (P21/c): formation enthalpy -899 kJ/mol (298.15 K, calorimetry).", "Measured on FeAsO4 (P21/c): volume 12.36 Å³/atom (diffraction)."], "structure": {"cell": {"a": 5.134, "c": 11.617}, "sites": [["Fe", "3a", 0.4507, 0, "1/3"], ["As", "3b", 0.4467, 0, "5/6"], ["O", "6c", 0.0874, 0.6801, 0.2803], ["O", "6c", 0.1102, 0.7113, 0.7939]], "relaxed_in": "r²SCAN+U (U = 2.5 eV on Fe)", "before_relaxation": {"source": "a guess, made by putting other elements into another crystal's structure, and relaxing or resizing it with learned potentials", "space_group": "P3_121", "cell": {"a": 5.172, "c": 11.544}, "sites": [["Fe", "3a", 0.4539, 0, "1/3"], ["As", "3b", 0.4555, 0, "5/6"], ["O", "6c", 0.0906, 0.6898, 0.2813], ["O", "6c", 0.1196, 0.7105, 0.7938]]}}, "notes_on_the_results": {"notes": ["Through its 4 O, Fe shares corners with 4 As. Through its 4 O, As shares corners with 4 Fe.", "The crystal lies 27 meV per atom above another structure of this formula, one from our own calculations in space group Pbcn. That structure has a formation energy of −1.542 eV per atom and 9.9 Å³ per atom, and is listed with 24 atoms in its primitive cell. On its own mesh of k-points, that structure's gap is 2.5 eV in r²SCAN+U (a full calculation may find another magnetic order, and a gap that differs by about 1 eV).", "Another structure of this formula, a measured one (COD 1544550) in space group P2_1/c, lies 24 meV per atom below the crystal.", "The relaxed crystal is itself among the listed phases, one built by analogy with a form of FePO₄.", "Occupations of the d shells' natural orbitals, out of 1 for each spin, with U = 2.5 eV on Fe: Fe, majority 0.99 × 5 and minority 0.22, 0.19, 0.15, 0.13, 0.10."]}, "run_times": {"relaxation_and_ground_state": ["The learned potential PET-OMat, first guess at the structure, which DFT may not use (18 atoms): 9 s on 4 vCPUs (AMD EPYC).", "r²SCAN+U single point, 6 runs (18 atoms): from 9 s (50 k-points, light settings) to 20 s (50 k-points, spin-polarised, light settings) on 4 vCPUs (AMD EPYC), summing to 91 s.", "r²SCAN+U single point, 8 runs (spin-polarised): from 9 s (36 atoms, 25 k-points, light settings) to 25 s (36 atoms, 36 k-points, light settings) on 16 vCPUs (AMD EPYC), summing to 2.5 min.", "r²SCAN+U relaxation (18 atoms, 50 k-points, spin-polarised, 6 steps): 14 s on 16 vCPUs (AMD EPYC).", "r²SCAN+U single point with band energies, 2 runs (36 atoms, 128 k-points, spin-polarised): 38 s (bands at 14 k-points) and 61 s (bands at 33 k-points) on 16 vCPUs (AMD EPYC).", "Together these used 78 vCPU-minutes."]}}